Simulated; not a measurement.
{"formula": "Mg3Au8", "space_group": "C2/m", "property": "relaxed structure and formation energy", "method": {"name": "r²SCAN", "program": "dft", "known_error": "On alloys and other crystals with few anions or none in our tests, it missed measured formation enthalpies by 0.05 eV per atom and volumes by 1.5% on average. Its competing phases and elements may have used any of our builds. Put on one zero, their energies agreed within 0.13 meV per atom in nine of ten, but about one magnetic run in fifty ended in another state."}, "notes": ["A learned potential took the relaxation's first steps, and DFT finished it. No distortion of lower symmetry was looked for, except any that an order of spins or orbitals brings, so the crystal may be unstable against one.", "The values with spin–orbit coupling rest on a further run, with no atom moved. All the others leave it out.", "The hull is built from a list of measured and predicted phases of these elements, in the same method. Most of those were relaxed by a learned potential and then loosely by DFT, which in a few left the potential's cell as it was.", "In our tests the cohesive energies of 22 transition metals missed by 0.4 eV per atom on average, and a compound carries its elements' errors in proportion.", "The states at the Fermi level are averaged over about 0.1 eV.", "A label such as Mg1 counts that element's sites, in the structure's order.", "The formation energy is relative to hcp Mg and fcc Au.", "Our list of phases has no other structure of this formula, so none was compared."], "structure": {"cell": {"a": 9.324, "b": 4.024, "c": 10.472, "beta": 104.32}, "sites": [["Mg", "2a", 0, 0, 0], ["Mg", "4i", 0.0996, 0, 0.6418], ["Au", "4i", 0.1806, 0, 0.2725], ["Au", "4i", 0.2723, 0, 0.91], ["Au", "4i", 0.3699, 0, 0.5451], ["Au", "4i", 0.4558, 0, 0.1811]], "relaxed_in": "r²SCAN", "before_relaxation": {"source": "a calculated one from the Alexandria database", "space_group": "C2/m", "cell": {"a": 9.407, "b": 4.062, "c": 10.63, "beta": 104.87}, "sites": [["Mg", "2a", 0, 0, 0], ["Mg", "4i", 0.0991, 0, 0.6421], ["Au", "4i", 0.1828, 0, 0.2738], ["Au", "4i", 0.2753, 0, 0.911], ["Au", "4i", 0.3712, 0, 0.5462], ["Au", "4i", 0.4555, 0, 0.1812]]}}, "values": {"formation_energy_eV_per_atom": -0.424, "energy_above_hull_meV_per_atom": 3, "cohesive_energy_eV_per_atom": 3.38, "band_gap_eV": 0.0, "states_at_fermi_level_per_eV_per_atom": 0.26, "unenhanced_sommerfeld_coefficient_mJ_per_K2_per_mol_of_atoms": 0.61, "density_g_per_cm3": 14.38, "volume_Å3_per_atom": 17.3, "magnetic_order": "none", "formation_energy_with_spin_orbit_eV_per_atom": -0.432, "band_gap_with_spin_orbit_eV": 0.0, "states_at_fermi_level_with_spin_orbit_per_eV_per_atom": 0.26, "dimensions_of_bonding": 3, "is_polar": false, "nearest_neighbours_Å": {"Au–Au": 2.81, "Mg–Au": 2.85}, "neighbours": {"Mg1": "12 Au at 2.86 to 2.93 Å [cuboctahedron]", "Mg2": "11 Au at 2.85 to 2.96 Å and 1 Mg at 3.09 Å [cuboctahedron]", "Au1": "4 Mg (2 at 2.85, 1 at 2.93 and 1 at 2.96 Å) and 8 Au at 2.88 to 2.96 Å [cuboctahedron]", "Au2": "8 Au at 2.86 to 2.93 Å and 4 Mg (1 at 2.87, 2 at 2.91 and 1 at 2.92 Å) [cuboctahedron]", "Au3": "7 Au at 2.81 to 2.98 Å and 5 Mg (2 at 2.87, 2 at 2.93 and 1 at 2.94 Å) [cuboctahedron]", "Au4": "4 Mg (2 at 2.86 and 2 at 2.87 Å) and 8 Au at 2.89 to 2.95 Å [cuboctahedron]"}, "lowest_mixture_of_other_formulas": [{"formula": "MgAu3", "space_group": "Cmcm", "share_of_atoms": 0.849, "formation_energy_eV_per_atom": -0.408, "structure_is_from": "the Materials Project"}, {"formula": "Mg2Au3", "space_group": "I4/mmm", "share_of_atoms": 0.151, "formation_energy_eV_per_atom": -0.533, "structure_is_from": "Alexandria"}], "energy_above_that_mixture_meV_per_atom": 3}, "notes_on_the_results": {"notes": ["The relaxed crystal is itself among the listed phases, one from Alexandria.", "No lower state came from starting with parallel spins."]}, "run_times": {"relaxation_and_ground_state": ["The learned potential PET-MAD, first guess at the structure, which DFT may not use (11 atoms): 17 s on 4 vCPUs (AMD EPYC).", "r²SCAN single point, 2 runs (11 atoms): 15 s (180 k-points, light settings) and 17 s (48 k-points, spin-polarised) on 4 vCPUs (AMD EPYC).", "r²SCAN single point, 3 runs (11 atoms): from 10 s (180 k-points, spin-polarised, light settings) to 15 s (540 k-points) on 16 vCPUs (AMD EPYC), summing to 35 s.", "r²SCAN relaxation, 2 runs (11 atoms, 5 steps): 15 s (200 k-points) and 24 s (540 k-points) on 16 vCPUs (AMD EPYC).", "r²SCAN single point with band energies (11 atoms, 288 k-points, bands at 341 k-points): 25 s on 16 vCPUs (AMD EPYC).", "r²SCAN single point with density of states (11 atoms, 120 k-points, 960-point k-mesh for the density of states): 17 s on 16 vCPUs (AMD EPYC).", "r²SCAN+SOC single point with density of states (11 atoms, 120 k-points, 960-point k-mesh for the density of states): 52 s on 16 vCPUs (AMD EPYC).", "Together these used 48 vCPU-minutes."]}}